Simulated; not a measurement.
{"formula": "SrPd2Au3", "space_group": "P6/mmm", "property": "orbital make-up of the electronic states", "method": {"name": "r²SCAN, with Löwdin's projections of the states", "program": "our DFT code", "known_error": "In our tests on 61 crystals, our DFT code and VASP agreed within 0.05 eV on a centre and 1 point on a share nine times in ten, but another choice of orbitals often changes a share by 10 to 60% of itself, and typically moves a centre by 0.1 eV, or by 0.3 for an early metal's d and 0.7 for a metal's p."}, "notes": ["Our DFT code projects the states on free atoms' orbitals, made orthogonal by Löwdin's method, and our own script averages over energy, so counts and shares are approximate.", "A shell's centre is the mean energy of the middle 80% of its filled states, over all its element's atoms, and its marks are the means around their 10% and 90% points. Its count includes its share of the bonds, so a formally empty shell has one too.", "Energies are from the Fermi level, and states are counted down to −12 eV. A shell may have gaps between its marks, so its centre is a mean and needn't be a level. Weight in a distant band can pull a mark far out, and the centre too.", "Densities of states are of both spins, and are converged to about 5%, except beside narrow peaks and in dips. Those at the Fermi level are averaged over about 0.1 eV, so beside a steep edge they take in its tail.", "The empty d shell of Sr is projected on for the shares, and not for the counts.", "The d shell of Sr is wide enough to take in part of the neighbours' states, so its weight at the Fermi level can be too high.", "These states are calculated without spin–orbit coupling, which would split Au 5d."], "caution": "Some of these results are doubtful; see the notes after them.", "values": {"filled_shells": {"Pd 4d": {"electrons_per_atom": 9.6, "centre_eV": -2.15, "lower_mark_eV": -4.6, "upper_mark_eV": -1.0}, "Au 5d": {"electrons_per_atom": 9.7, "centre_eV": -4.36, "lower_mark_eV": -5.9, "upper_mark_eV": -2.1}}, "states_at_the_fermi_level_per_eV_per_atom": 0.26, "mean_states_per_eV_per_atom_in_ranges_from_the_fermi_level": {"−1.5 to 0 eV": 0.93, "−0.3 to 0 eV": 0.28, "0 to 0.3 eV": 0.24, "0 to 1.5 eV": 0.29}, "shares_at_the_fermi_level_percent": {"Pd 4d": 22, "Au 5d": 14, "Sr 4d": 11, "the rest": 53}, "states_at_the_fermi_level_per_eV_per_atom_of_its_element": {"Sr 4d": 0.17, "Pd 4d": 0.17, "Au 5d": 0.076}}, "structure": {"cell": {"a": 5.549, "c": 4.529}, "sites": [["Sr", "1a", 0, 0, 0], ["Pd", "2c", "1/3", "2/3", 0], ["Au", "3g", 0.5, 0, 0.5]], "relaxed_in": "r²SCAN", "starting_structure": "a calculated one, made by putting other elements into a structure from the Materials Project or the Crystallography Open Database and relaxing it with the learned potential PET-OMat"}, "ground_state": {"method": "r²SCAN", "program": "our DFT code", "energy_above_hull_meV_per_atom": 0, "magnetic_order": "none"}, "notes_on_the_results": {"notes": ["Within 1.5 eV of the Fermi level the density of states, per eV and atom and averaged over about 0.1 eV, is highest (2.99) at the lower end of that range. Within 1.5 eV of the Fermi level it is lowest (0.19) at +0.40 eV.", "The rest of the states lies in shells that aren't named, such as most elements' outer s, or in no orbital, as between the atoms. At the Fermi level it is so large that the named shells are a poor description. Most metals' empty p shells aren't projected on, so their neighbours' counts and shares take in part of that weight."]}, "run_times": {"this_property": ["Our DFT code, r²SCAN single point with density of states, 2 runs (6 atoms, 8×8×8 k-mesh, 2,940-point k-mesh for the density of states): 18 to 29 s each on 4 vCPUs (AMD EPYC).", "Of these, the runs added for the analysis of the shells (methods run: r²SCAN) used 72 vCPU-seconds.", "Of these, the runs added for the analysis of the Fermi level (methods run: r²SCAN) used 1.9 vCPU-minutes.", "A calculation may also rest on runs that weren't added for it."]}}